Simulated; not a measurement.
{"formula": "BaSeO3", "space_group": "R3c", "property": "band gap", "method": {"name": "HSE06, without phonons or spin–orbit coupling, but for the values that name the coupling", "program": "dft", "known_error": "In our tests on crystals other than halides to which it gave 4 to 6 eV, HSE06 missed 14 measured band gaps by 0.4 eV on average, nearly always too narrow, and 28 edges of absorption by as much, either way."}, "caution": "The crystal's structure or ground state is in some doubt; see the notes after the results.", "values": {"band_gap_eV": 4.87, "gap_type": "direct", "valence_top_at": "Γ", "conduction_bottom_at": "Γ", "least_direct_gap_eV": 4.87, "band_gap_with_spin_orbit_eV": 4.81}, "structure": {"cell": {"a": 6.25, "c": 14.504}, "sites": [["Ba", "6a", 0, 0, 0], ["Se", "6a", 0, 0, 0.2556], ["O", "18b", 0.0636, 0.4634, 0.4769]], "relaxed_in": "r²SCAN", "starting_structure": "a calculated one from the Alexandria database"}, "ground_state": {"method": "r²SCAN", "program": "dft", "energy_above_hull_meV_per_atom": 80, "band_gap_eV": 4.02, "magnetic_order": "none"}, "notes_on_the_results": {"notes": ["The gap with spin–orbit coupling is HSE06's, less the 0.06 eV that the coupling takes from the gap in r²SCAN on this structure.", "The remaining notes are on the crystal's structure and ground state.", "The crystal's relaxation moved far from the starting structure.", "The crystal lies 80 meV per atom above another structure of this formula, one from the Materials Project in space group P2_1/m."]}, "run_times": {"this_property": ["HSE06 single point with band energies (10 atoms, 3×3×3 k-mesh, bands at 1 k-point): 11 s on 16 vCPUs (Intel Xeon).", "r²SCAN+SOC single point with band energies (10 atoms, 4×4×4 k-mesh, with a search for the band edges over many further k-points): 15 s on 16 vCPUs (Intel Xeon).", "Together these used 6.9 vCPU-minutes.", "Of these, the runs added for a study of the band edges with spin–orbit coupling (methods run: r²SCAN+SOC) used 4.0 vCPU-minutes.", "A calculation may also rest on runs that weren't added for it."]}}